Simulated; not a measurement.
{"title": "Selective deposition: MoO₂(acac)₂ [bis(acetylacetonato)dioxomolybdenum] on a layer of the inhibitor Hacac [acetylacetone (enol)] on amorphous Si₃N₄ with 4.3 NH₂ and 4.3 NH per nm²", "layer": {"each_molecule_binds_by": "Hacac + NH₂* → C₅H₇O₂* + NH₃", "molecules_in_the_full_cell": 4, "molecules_per_nm2": 3.4, "note": "The layer is taken as given here, whether or not it would form and last at a process's temperature."}, "notation": "A star marks what is bound to the surface, and an inhibitor's group is written as its formula in square brackets.", "series": [{"series": "Selective deposition: MoO₂(acac)₂ [bis(acetylacetonato)dioxomolybdenum] on a layer of Hacac [acetylacetone (enol)] on each surface", "what_changes": "the surface"}, {"series": "Selective deposition: each precursor on a layer of Hacac [acetylacetone (enol)] on amorphous Si₃N₄ with 4.3 NH₂ and 4.3 NH per nm²", "what_changes": "the precursor"}, {"series": "Selective deposition: MoO₂(acac)₂ [bis(acetylacetonato)dioxomolybdenum] on a layer of each inhibitor on amorphous Si₃N₄ with 4.3 NH₂ and 4.3 NH per nm²", "what_changes": "the inhibitor"}], "method": {"slab": "The slab was cut from a glass that learned NEP potentials quenched from the melt, and that r²SCAN+rVV10 relaxed to zero stress. Its lower part is held, and the cut bonds there are capped with H. The learned PET-MAD-S 1.6 annealed both the glass and the slab's top, and r²SCAN+rVV10 then chose among several forms. Learned potentials proposed the layer's packing. For this record DFT relaxed all but the 39 held atoms of the slab's 149 (Si₃₁C₂₀H₄₈N₄₂O₈), in a periodic cell of 10.73 by 10.87 Å at 87° (1.16 nm²) that is 32.5 Å high. Those atoms and that height are the full layer's.", "dft": "Plane-wave PAW DFT in our DFT code, with a cutoff of 540 eV (around which the plane waves fade out), the Γ point alone, Gaussian smearing of 0.01 eV and a dipole correction. Each gas is one molecule in a box, at the same cutoff. Structures were converged on r²SCAN+rVV10's own forces, to 0.05 eV/Å, or at worst 0.1, unless a doubt says otherwise, by our optimiser, in which a learned potential only chooses the next point. Each energy is then a single point with a search for lower electronic states, magnetic ones included. The values in HSE06-D3(BJ), optB88-vdW, rev-vdW-DF2 and ωB97M-V are such single points on r²SCAN+rVV10's structures, and not those methods' own minima or saddles. VASP 6.6.1 repeated r²SCAN+rVV10's single points, with its own PAW datasets and a cutoff of 600 eV.", "search": "The structures were proposed by the potential PET-MAD (PET-MAD-S 1.6, learned from r²SCAN without spin), with D3(BJ) added. For binding, the whole precursor was dropped on the layer from up to 32 starts, and the lowest were briefly annealed with the layer. A reaction's own start counts as bound too, unless the potential's way in to it has a hump that would hinder it. A lower start behind such a hump is noted, or listed as a reaction if it binds by over 1.8 eV. Each search's energies count from the lowest, in DFT, of a few forms of the layer alone, among them any lower one that it had itself made. These reactions were searched, unless a note says otherwise: the sort that is fastest on the clean face and up to two others, at the roomiest places that the layer leaves, and the likeliest of a few sorts of attack on the inhibitor. For each, the precursor was lowered into the layer from up to 32 starts, held with its bonds half made, and annealed. The lowest structures were climbed to saddles, or scanned along those bonds. Where the top was low, the precursor was also drawn back out by stages, to look for a higher point on its way in. DFT then converged the best path's top and its products, but didn't follow the path between them. A saddle has a negative curvature in DFT along the reacting bonds, and may have soft unstable motions besides. Where none was reached, the top is a structure that springs held, without the springs' energy, which can lie above or below the true saddle. Where the way in has a top too, the values are for the one whose free energy at 500 K is estimated to be higher, and each rate takes whichever is higher by its own method and temperature. A second learned potential also annealed some of the best structures, and its structure is used where DFT found that clearly lower. A lower pose or path, or another reaction altogether, may exist.", "states": "All of these are r²SCAN+rVV10's, unless a key names another method. An atom's number is its place in the cell, and a bonded neighbour is any atom within about 1.3 times the sum of the covalent radii, which at a saddle can be a mere contact. Energies count from the surface before the step, with any arriving gas far away. A slab's gap and edges are those of the whole thin slab at its k-points, surface states and underside included, so they aren't the material's own. The dipole is the whole cell's, and is positive where its positive end is on top. The room above a site is the mean distance to the inhibitors' nearest heavy atom from points 1.5, 3 and 4.5 Å above it, each counted up to 6 Å. Positions are those of the precursor and the atoms that hold it, with the vacuum along +z.", "rates": "Rates are by transition-state theory, from each named method's energies on r²SCAN+rVV10's structures, with a value for each temperature. The spread is the range of the methods' logarithms. rev-vdW-DF2 and optB88-vdW are close kin, so their agreement shows little. Gases are ideal, with their translation, rigid rotation, symmetry number and spin. Estimated vibrations come from a rule of ours, which turns a gas's rigid motions into soft vibrations and is fitted to calculated ones, so their prefactors are only typical ones. On 919 calculated states, most of them outside that fit, it misses the free energy's thermal part by 12% on average (about 13-fold in a rate at 280 °C), and by far more with bulky ligands, so it's shifted to match a like calculated state where there is one. For a bulky precursor that is bonded or reacting on an insulator's layer, that shift instead comes from fits of ours to how tightly its structure is held, made on about 4,000 calculated states. With each face left out in turn, they miss those states' thermal part by 5% on average (about threefold in a rate at 250 °C). They're less sure in the most crowded states, and at a top that is no saddle. Every site is taken to cover 0.2 nm², to match the calculated one, to ignore its neighbours and to trap each molecule that strikes it while it's empty. Desorption follows from that by detailed balance. “At once” marks a constant over kT/h, about 10¹³ s⁻¹, where this theory fails and no spread is given. A reaction's rate is how fast an unreacted site is converted for good, if that were its only reaction. A product can fall back until its by-product leaves, or until a further step uses it up, which is assumed to take a second. Only the time that a site spends unreacted is counted, so a rate can exceed that step's. The rate includes the wait for a molecule, so it can't exceed the collisions, and methods that all reach that limit may still differ on the barrier. Tunnelling, other conformers and a weakly bound molecule's free gliding are left out, so the spread isn't the whole error. These are single steps on an ideal face, and not rates of growth."}, "known_errors": ["This method's transition states missed our check against measurements: r²SCAN+rVV10 put 18 of 19, mostly of small molecules on silicon and metals, lower against the gas than experiments do, and was off by 0.38 eV on average (76% of their mean size, or 3.7 decades in a rate at 250 °C), and rev-vdW-DF2 by 0.30 eV (59%). A second check judged r²SCAN+rVV10's mean errors by pass marks that we fixed beforehand. Its measurements are mostly of small molecules, and its desorptions mostly of weakly bound ones, near 200 K. The 55 free-energy barriers to desorption from metals were 22% off, mostly too high, which passes, but is no better than guessing one value for all (rev-vdW-DF2 was 30% off, mostly too low, and misses). Without Au and Ag r²SCAN+rVV10's error is 32%, which would miss. The 31 on bare oxides and graphite were 18% off, which passes (rev-vdW-DF2 was 29% off, and misses). The 20 prefactors of desorption were 1.5 decades off, mostly too high, which only just passes, but is no better than guessing one value for all. The 16 free-energy barriers to a first reaction on metals were 26% off, mostly too low, which misses (rev-vdW-DF2 was 26% off, mostly too low, and misses). The 14 free-energy barriers to a layer's decomposition on metals were 51% off, mostly too high, which misses, and is no better than guessing one value for all (rev-vdW-DF2 was 50% off, and misses). The worst was four times too high, in a perfect layer that left its fragments no free site, and 3 more layers gave no value. The 10 chances that a precursor reacts at a collision were 4.2 decades off, too high in 8, which misses, and is no better than guessing one value for all (rev-vdW-DF2 was 4.0 decades off, too high in 8, and misses). About half of those references are our estimates from the dose that saturates a face, whereas the calculation is for its best site. The 12 chances that H₂ or CH₄ reacts at a collision with a metal were 1.6 decades off, too high in 12, which passes (rev-vdW-DF2 was 1.0 decades off, too high in 10, and passes). The 43 full layers' densities were 27% off, which misses. On metals the outcome was right for 42 of 43 molecules that react on heating, and 18 of 27 that leave whole, which misses. Another 5 of its slowest cases hadn't ended. No rate was checked for a precursor of Mo, Ru or Hf, on a native oxide, or for any precursor on a layer.", "The layer is one packing in a small periodic cell, on an ideal slab, and a missing molecule repeats in every cell. A real layer has a range of gaps, and boundaries and dirt, and can spread aside to make room. A co-reactant can also change it, as by hydrolysing a silane's remaining ligands. So these numbers don't say whether a real film grows. No barrier in a layer has been checked against a measurement.", "Forty cases on layers were searched again, from another seed and with twice the effort. In r²SCAN+rVV10, 76 bound states moved by 0.06 eV on average (5% of the binding), and three were lower by 0.2 to 0.9 eV. 126 reactions' tops moved by 0.15 eV (13% of their mean distance from the gas's level): 12 were lower by 0.2 to 1.3 eV, and 14 higher by 0.2 to 1.0. So the fastest rate at 250 °C moved over a hundredfold on 17 of 75 faces. Both searches share their potentials and their rules for sites, and can miss the same path.", "Outside the rates, energies are electronic ones, extrapolated to no smearing, with no zero-point, thermal or entropy terms and no spin–orbit coupling. They hold for this slab and coverage, and the slab's size wasn't varied for this case.", "These are calculated steps on ideal slabs, and no forecast of whether or where a film grows, even where the methods agree. A rule that we built on such steps called 22 of 50 published cases of selective deposition rightly (44%), where always saying “no selectivity” gets 25.", "The Si₃N₄ slab isn't in its lowest form. The values here count from the slab as it was prepared, unless they say otherwise."], "doubts": ["This is one patch of 1.2 nm² of one glass, whose sites differ from each other and from other patches'. Its top has tetrahedra that share an edge, which may be unusually reactive."], "on_the_full_layer": {"the_layer_alone": {"room_above_the_roomiest_site_Å": 2.3, "gap_eV": {"r²SCAN+rVV10": 2.79, "HSE06-D3(BJ)": 3.81}, "band_edges_from_the_vacuum_eV": {"r²SCAN+rVV10": {"highest_filled": -5.1, "lowest_empty": -2.31}, "HSE06-D3(BJ)": {"highest_filled": -5.69, "lowest_empty": -1.87}}, "dipole_e_Å": 0.11}, "binding": {"doubts": ["Some of these results are doubtful; see the notes after them."], "value": {"quantity": "adsorption energy of the whole precursor, which is negative where it binds", "eV": {"r²SCAN+rVV10": -1.09, "HSE06-D3(BJ)": -1.1, "optB88-vdW": -1.33, "rev-vdW-DF2": -0.96, "r²SCAN+rVV10 in VASP": -1.11}, "agreement": "The slab's 4 methods with dispersion agree on the sign, and span 0.37 eV, or 34% of r²SCAN+rVV10's value."}, "held_by": "no bond or hydrogen bond, going by distances", "shortest_distances_Å": {"its H to an inhibitor's O": 2.4}, "height_of_its_Mo_above_the_undisturbed_layer's_highest_heavy_atom_Å": 1.6, "bader_charge_of_the_bound_molecule_e": -0.02, "notes_on_the_results": {"doubts": ["The bound precursor comes within 2.2 Å of its periodic image, so its energy includes that contact."]}}, "reactions": [{"sort": "exchange of its acac with the face's N–H", "equation": "N–H* + MoO₂(acac)₂ → N–MoO₂(acac)* + Hacac"}], "not_searched": ["No attack on the inhibitor was searched, since none of the usual sorts suits it and this precursor.", "The clean face's reaction N–H* + MoO₂(acac)₂ → N–MoO(OH)(acac)₂* wasn't searched here."], "rates": {"celsius": [150, 250, 350], "gas_pressure_Pa": 10, "log10_collisions_with_a_site_per_second": [4.2, 4.1, 4.1], "the_whole_molecule": {"vibrations": "estimated", "entropy_of_adsorption_J_per_mol_K_at_250_C_and_1_bar": -204, "desorption": {"log10_prefactor_per_second_at_250_C": 18.6, "arrhenius_activation_energy_eV_at_250_C": {"r²SCAN+rVV10": 0.98, "rev-vdW-DF2": 0.85, "optB88-vdW": 1.22, "HSE06-D3(BJ)": 0.99}, "log10_rate_constant_per_second": {"r²SCAN+rVV10": [6.9, 9.1, 10.6], "rev-vdW-DF2": [8.5, 10.4, 11.7], "optB88-vdW": [4.0, 6.8, 8.7], "HSE06-D3(BJ)": [6.7, 9.0, 10.5], "spread": [4.5, 3.6, 3.0]}}, "log10_share_of_sites_taken_if_it_did_not_react": {"r²SCAN+rVV10": [-2.7, -5.0, -6.6], "rev-vdW-DF2": [-4.3, -6.3, -7.6], "optB88-vdW": [-0.2, -2.7, -4.6], "HSE06-D3(BJ)": [-2.6, -4.9, -6.5], "spread": [4.1, 3.6, 3.0]}}, "reactions": [{"equation": "N–H* + MoO₂(acac)₂ → N–MoO₂(acac)* + Hacac"}]}}, "on_the_layer_with_one_molecule_missing": {"doubts": ["Some of these results are doubtful; see the notes after them."], "the_layer_alone": {"room_above_the_roomiest_site_Å": 3.8, "gap_eV": {"r²SCAN+rVV10": 2.86, "HSE06-D3(BJ)": 3.88}, "band_edges_from_the_vacuum_eV": {"r²SCAN+rVV10": {"highest_filled": -5.27, "lowest_empty": -2.4}, "HSE06-D3(BJ)": {"highest_filled": -5.87, "lowest_empty": -1.99}}, "dipole_e_Å": 0.0}, "binding": {"doubts": ["Some of these results are doubtful; see the notes after them."], "value": {"quantity": "adsorption energy of the whole precursor, which is negative where it binds", "eV": {"r²SCAN+rVV10": -1.13, "HSE06-D3(BJ)": -1.15, "optB88-vdW": -1.35, "rev-vdW-DF2": -0.96, "ωB97M-V": -1.17, "r²SCAN+rVV10 in VASP": -1.15}, "agreement": "The slab's 5 methods with dispersion agree on the sign, and span 0.39 eV, or 35% of r²SCAN+rVV10's value."}, "held_by": "hydrogen bonding of its O to the face's H", "shortest_distances_Å": {"its O to the face's H": 2.24}, "height_of_its_Mo_above_the_undisturbed_layer's_highest_heavy_atom_Å": 0.7, "bader_charge_of_the_bound_molecule_e": -0.01, "notes_on_the_results": {"doubts": ["The bound precursor comes within 2.4 Å of its periodic image, so its energy includes that contact."]}}, "reactions": [{"sort": "exchange of its acac with the face's N–H", "equation": "N–H* + MoO₂(acac)₂ → N–MoO₂(acac)* + Hacac", "outcome": "DFT converged a saddle, which in the learned potential leads from the whole precursor to the products. On the way in between the inhibitors, the potential found no hump that lay above both its own top of the reaction and a level 1.1 eV under the gas.", "values": [{"quantity": "energy of the saddle, from the layer and the gas apart", "eV": {"r²SCAN+rVV10": 1.07, "HSE06-D3(BJ)": 1.14, "optB88-vdW": 0.73, "rev-vdW-DF2": 1.21, "ωB97M-V": 1.08, "r²SCAN+rVV10 in VASP": 1.04}, "agreement": "The slab's 5 methods with dispersion agree on the sign, and span 0.48 eV, or 45% of r²SCAN+rVV10's value."}, {"quantity": "barrier, from the bound precursor to the saddle", "eV": {"r²SCAN+rVV10": 2.2, "HSE06-D3(BJ)": 2.29, "optB88-vdW": 2.07, "rev-vdW-DF2": 2.17, "ωB97M-V": 2.25, "r²SCAN+rVV10 in VASP": 2.19}, "agreement": "The slab's 5 methods with dispersion span 0.22 eV, or 10% of r²SCAN+rVV10's value."}, {"quantity": "that top less the same reaction's on the clean face, each from its own reactants apart, in its own cell and at its own best site, which needn't be the same one", "eV": {"r²SCAN+rVV10": 1.56, "HSE06-D3(BJ)": 1.84, "optB88-vdW": 1.38, "rev-vdW-DF2": 1.54, "ωB97M-V": 1.57}, "agreement": "The slab's 5 methods with dispersion agree on the sign, and span 0.46 eV, or 29% of r²SCAN+rVV10's value."}, {"quantity": "reaction energy with all the products on the surface, from the layer and the gas apart", "eV": {"r²SCAN+rVV10": 0.03, "HSE06-D3(BJ)": 0.1, "optB88-vdW": -0.25, "rev-vdW-DF2": 0.26, "ωB97M-V": -0.13, "r²SCAN+rVV10 in VASP": -0.01}, "agreement": "The slab's 5 methods with dispersion disagree on the sign, and span 0.51 eV."}, {"quantity": "reaction energy with its last product in the gas, from the layer and the gas apart", "eV": {"r²SCAN+rVV10": 0.39, "HSE06-D3(BJ)": 0.24, "optB88-vdW": 0.22, "rev-vdW-DF2": 0.43, "ωB97M-V": 0.36, "r²SCAN+rVV10 in VASP": 0.37}, "agreement": "The slab's 5 methods with dispersion agree on the sign, and span 0.21 eV, or 54% of r²SCAN+rVV10's value."}], "notes": ["HSE06-D3(BJ)'s values are less sure, since the program warned of the reaction's top (dispersion reference change)."], "states": [{"state": "the reaction's top", "energy_eV": 1.07, "lengths_Å": {"H96–O162": 1.12, "Mo139–N94": 2.16, "N94–H96": 1.45, "Mo139–O158": 2.12, "Mo139–O162": 3.41}, "height_of_its_Mo_above_the_undisturbed_layer's_highest_heavy_atom_Å": -1.6, "bonded_neighbours_Å": {"N94": "H95 1.02, Si62 1.80, Mo139 2.16", "H96": "O162 1.12", "Mo139": "O140 1.69, O141 1.69, O158 2.12, O144 2.15, O148 2.16, N94 2.16", "O162": "H96 1.12, C160 1.29"}, "bader_charges_e": {"N94": -1.63, "H96": 0.61, "Mo139": 2.69, "O162": -1.22}, "gap_eV": {"r²SCAN+rVV10": 1.63, "HSE06-D3(BJ)": 2.59}, "dipole_e_Å": 0.5}, {"state": "the products on the surface", "energy_eV": 0.03, "lengths_Å": {"H96–O162": 1.0, "Mo139–N94": 1.98, "N94–H96": 3.81, "Mo139–O158": 2.42, "Mo139–O162": 4.51}, "height_of_its_Mo_above_the_undisturbed_layer's_highest_heavy_atom_Å": -2.1, "bonded_neighbours_Å": {"N94": "H95 1.02, Si62 1.75, Mo139 1.98", "H96": "O162 1.00", "Mo139": "O141 1.69, O140 1.71, O148 2.14, O144 2.15, O158 2.42, N94 1.98", "O162": "H96 1.00, C160 1.32"}, "bader_charges_e": {"N94": -1.67, "H96": 0.65, "Mo139": 2.68, "O162": -1.19}, "gap_eV": {"r²SCAN+rVV10": 1.59, "HSE06-D3(BJ)": 2.54}, "dipole_e_Å": 0.94}, {"state": "the surface without what leaves", "energy_eV": 0.39, "lengths_Å": {"Mo139–N94": 1.97}, "height_of_its_Mo_above_the_undisturbed_layer's_highest_heavy_atom_Å": -1.9, "bonded_neighbours_Å": {"N94": "H95 1.02, Si62 1.75, Mo139 1.97", "Mo139": "O141 1.69, O140 1.71, O148 2.07, O144 2.09, N94 1.97"}, "bader_charges_e": {"N94": -1.65, "Mo139": 2.64}, "gap_eV": {"r²SCAN+rVV10": 2.02, "HSE06-D3(BJ)": 3.0}, "dipole_e_Å": 0.29}], "positions_Å": {"the reaction's top": "Si62 6.50 1.69 12.65; N94 6.20 2.29 14.33; H95 5.18 2.41 14.31; H96 6.41 3.48 15.14; Mo139 6.32 0.93 16.00; O140 7.37 -0.21 15.33; O141 4.79 0.30 15.66; C142 4.44 2.82 19.63; C143 5.35 1.86 18.90; O144 5.38 1.96 17.63; C145 6.11 0.95 19.63; C146 6.91 -0.01 19.00; C147 7.76 -0.95 19.80; O148 6.97 -0.17 17.74; H149 4.18 2.44 20.62; H150 3.54 2.99 19.05; H151 4.96 3.77 19.75; H152 6.06 0.98 20.71; H153 8.81 -0.79 19.52; H154 7.64 -0.81 20.87; H155 7.52 -1.97 19.52; C156 9.41 2.83 18.27; C157 8.19 3.12 17.46; O158 7.88 2.26 16.56; C159 7.38 4.23 17.73; C160 6.29 4.63 16.97; C161 5.26 5.51 17.60; O162 6.02 4.32 15.75; H163 9.58 3.58 19.03; H164 9.33 1.83 18.72; H165 10.26 2.80 17.59; H166 7.58 4.78 18.64; H167 5.02 6.33 16.94; H168 4.35 4.91 17.71; H169 5.57 5.89 18.57"}}], "not_searched": ["No attack on the inhibitor was searched, since none of the usual sorts suits it and this precursor.", "The clean face's reaction N–H* + MoO₂(acac)₂ → N–MoO(OH)(acac)₂* wasn't searched here."], "rates": {"celsius": [150, 250, 350], "gas_pressure_Pa": 10, "log10_collisions_with_a_site_per_second": [4.2, 4.1, 4.1], "the_whole_molecule": {"vibrations": "estimated", "entropy_of_adsorption_J_per_mol_K_at_250_C_and_1_bar": -204, "desorption": {"log10_prefactor_per_second_at_250_C": 18.6, "arrhenius_activation_energy_eV_at_250_C": {"r²SCAN+rVV10": 1.01, "rev-vdW-DF2": 0.85, "optB88-vdW": 1.24, "HSE06-D3(BJ)": 1.04, "ωB97M-V": 1.06}, "log10_rate_constant_per_second": {"r²SCAN+rVV10": [6.5, 8.8, 10.4], "rev-vdW-DF2": [8.4, 10.4, 11.7], "optB88-vdW": [3.8, 6.7, 8.6], "HSE06-D3(BJ)": [6.2, 8.6, 10.2], "ωB97M-V": [5.9, 8.4, 10.0], "spread": [4.6, 3.7, 3.1]}}, "log10_share_of_sites_taken_if_it_did_not_react": {"r²SCAN+rVV10": [-2.3, -4.7, -6.3], "rev-vdW-DF2": [-4.3, -6.3, -7.6], "optB88-vdW": [-0.2, -2.6, -4.5], "HSE06-D3(BJ)": [-2.0, -4.5, -6.1], "ωB97M-V": [-1.8, -4.3, -5.9], "spread": [4.1, 3.7, 3.1]}}, "reactions": [{"equation": "N–H* + MoO₂(acac)₂ → N–MoO₂(acac)* + Hacac", "vibrations": "estimated", "over_its_transition_state_from_the_bound_molecule": {"log10_prefactor_per_second_at_250_C": 9.7, "arrhenius_activation_energy_eV_at_250_C": {"r²SCAN+rVV10": 2.09, "rev-vdW-DF2": 2.07, "optB88-vdW": 1.97, "HSE06-D3(BJ)": 2.18, "ωB97M-V": 2.15}, "log10_rate_constant_per_second": {"r²SCAN+rVV10": [-15.2, -10.5, -7.2], "rev-vdW-DF2": [-14.9, -10.2, -7.0], "optB88-vdW": [-13.8, -9.3, -6.2], "HSE06-D3(BJ)": [-16.3, -11.3, -8.0], "ωB97M-V": [-15.8, -11.0, -7.6], "spread": [2.5, 2.0, 1.8]}}, "log10_reverse_rate_constant_per_second": {"r²SCAN+rVV10": [0.7, 2.9, 4.4], "rev-vdW-DF2": [1.9, 3.8, 5.2], "optB88-vdW": [1.5, 3.6, 4.9], "HSE06-D3(BJ)": [0.8, 2.9, 4.4], "ωB97M-V": [-1.2, 1.3, 3.1], "spread": [3.1, 2.5, 2.1]}, "desorption_of_its_by_product": "at once", "log10_chance_that_a_colliding_molecule_reacts_before_it_leaves": {"r²SCAN+rVV10": [-21.7, -19.3, -17.6], "rev-vdW-DF2": [-23.3, -20.6, -18.7], "optB88-vdW": [-17.6, -16.0, -14.8], "HSE06-D3(BJ)": [-22.5, -19.9, -18.1], "ωB97M-V": [-21.8, -19.3, -17.6], "spread": [5.7, 4.6, 3.9]}, "log10_rate_per_site_per_second": {"r²SCAN+rVV10": [-17.5, -15.2, -13.5], "rev-vdW-DF2": [-19.2, -16.5, -14.6], "optB88-vdW": [-13.9, -11.9, -10.7], "HSE06-D3(BJ)": [-18.3, -15.8, -14.1], "ωB97M-V": [-17.6, -15.2, -13.6], "spread": [5.3, 4.6, 3.9]}}]}, "notes_on_the_results": {"doubts": ["D3's coefficients for Mo switch near these structures, by a step of about 0.12 eV for each such atom, so HSE06-D3(BJ)'s values are less sure."]}}, "run_times": ["annealing of the layer with the learned potential PET-MAD and D3(BJ), 2 runs (138 to 149 atoms): 452 to 806 s each on 16 vCPUs (AMD EPYC).", "search for the precursor's poses on the layer with the learned potential PET-MAD and D3(BJ), 2 runs (169 to 180 atoms): 1,365 to 1,579 s each on 16 vCPUs (AMD EPYC).", "search for the precursor's reaction in the layer with the learned potential PET-MAD and D3(BJ), 2 runs (169 to 180 atoms): 3,944 to 4,310 s each on 16 vCPUs (AMD EPYC).", "r²SCAN+rVV10 relaxation of a molecule in our DFT code, with the learned potential PET-MAD choosing the steps (31 atoms): 45 s on 16 vCPUs (AMD EPYC).", "r²SCAN+rVV10 single point of a molecule in our DFT code, with a search for lower electronic states (31 atoms): 78 s on 16 vCPUs (AMD EPYC).", "r²SCAN+rVV10 relaxation in our DFT code, with the learned potential PET-MAD choosing the steps, 12 runs (138 to 180 atoms): 25 to 433 s each on 16 vCPUs (AMD EPYC, Intel Xeon).", "anneals by molecular dynamics, and relaxations with a learned potential, and not DFT, 3 runs (169 to 180 atoms): 143 to 167 s each on one shared H100.", "r²SCAN+rVV10 single point in our DFT code, with a search for lower electronic states, 8 runs (138 to 180 atoms): 95 to 277 s each on 16 vCPUs (AMD EPYC, Intel Xeon).", "r²SCAN+rVV10 held relaxation in our DFT code, with the learned potential PET-MAD choosing the steps (180 atoms): 59 s on 16 vCPUs (AMD EPYC).", "rev-vdW-DF2 single point in our DFT code, with a search for lower electronic states, 2 runs (138 to 149 atoms): 56 to 60 s each on 16 vCPUs (AMD EPYC, Intel Xeon).", "optB88-vdW single point in our DFT code, with a search for lower electronic states, 2 runs (138 to 149 atoms): 56 to 65 s each on 16 vCPUs (AMD EPYC, Intel Xeon).", "HSE06-D3(BJ) single point in our DFT code, with a search for lower electronic states, 2 runs (138 to 149 atoms): 13 to 16 s each on one H200.", "rev-vdW-DF2 single point of a molecule in our DFT code, with a search for lower electronic states (31 atoms): 27 s on 16 vCPUs (AMD EPYC).", "optB88-vdW single point of a molecule in our DFT code, with a search for lower electronic states (31 atoms): 25 s on 16 vCPUs (AMD EPYC).", "HSE06-D3(BJ) single point of a molecule in our DFT code, with a search for lower electronic states (31 atoms): 61 s on 16 vCPUs (AMD EPYC).", "rev-vdW-DF2 single points on 2 structures in our DFT code, with a search for lower electronic states (180 atoms): 328 s on 16 vCPUs (Intel Xeon).", "optB88-vdW single points on 2 structures in our DFT code, with a search for lower electronic states (180 atoms): 277 s on 16 vCPUs (Intel Xeon).", "HSE06-D3(BJ) single points on 2 structures in our DFT code, with a search for lower electronic states (180 atoms): 404 s on 16 vCPUs (AMD EPYC).", "r²SCAN+rVV10 search for a saddle in our DFT code, with the learned potential PET-MAD choosing the steps (169 atoms): 320 s on 16 vCPUs (Intel Xeon).", "r²SCAN+rVV10 relaxation of a molecule in our DFT code, with the learned potential PET-MAD choosing the steps (15 atoms): 41 s on 8 vCPUs (AMD EPYC).", "r²SCAN+rVV10 single point of a molecule in our DFT code, with a search for lower electronic states (15 atoms): 29 s on 8 vCPUs (AMD EPYC).", "ωB97M-V single point in our DFT code, with a search for lower electronic states (138 atoms): 36 s on one H200.", "ωB97M-V single point of a molecule in our DFT code, with a search for lower electronic states (31 atoms): 420 s on 16 vCPUs (Intel Xeon).", "rev-vdW-DF2 single point of a molecule in our DFT code, with a search for lower electronic states (15 atoms): 19 s on 8 vCPUs (AMD EPYC).", "optB88-vdW single point of a molecule in our DFT code, with a search for lower electronic states (15 atoms): 19 s on 8 vCPUs (AMD EPYC).", "HSE06-D3(BJ) single point of a molecule in our DFT code, with a search for lower electronic states (15 atoms): 25 s on 8 vCPUs (AMD EPYC).", "ωB97M-V single point of a molecule in our DFT code, with a search for lower electronic states (15 atoms): 61 s on 8 vCPUs (AMD EPYC).", "rev-vdW-DF2 single points on 4 structures in our DFT code, with a search for lower electronic states (169 atoms): 454 s on 16 vCPUs (Intel Xeon).", "optB88-vdW single points on 4 structures in our DFT code, with a search for lower electronic states (169 atoms): 154 s on 16 vCPUs (AMD EPYC).", "HSE06-D3(BJ) single points on 4 structures in our DFT code, with a search for lower electronic states (169 atoms): 622 s on 16 vCPUs (AMD EPYC).", "ωB97M-V single points on 4 structures in our DFT code, with a search for lower electronic states (169 atoms): 9,778 s on 16 vCPUs (Intel Xeon)."]}